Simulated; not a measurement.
{"series": "A film of a tetragonal (P4mm) perovskite-type crystal (001), 16 cation planes thick, ending in BO₂ below and AO above, at the polar bulk's lattice, between Ru-ended RuAl(001) electrodes", "what_changes": "the film", "about": "These values are gathered from the members' own records, and the series may have further members that aren't given here. A pair of members is compared in the methods that have both. The methods disagree on it if two put it in opposite orders, each by more than any stated margin, and it's otherwise too close to tell if one is within that margin. Signs are counted likewise. A percentage is null where the mean size is within the margin. Agreement between methods doesn't show that they're right.", "quantities": [{"quantity": "the electron barrier at the top electrode, with the polarisation pointing towards it, with HSE06's band edges, in eV", "methods_and_checks": ["Each is a shorted, periodic stack at 0 K, relaxed in r²SCAN+rVV10 in VASP from one domain, with interfaces that the learned potential PET-MAD proposed. The other methods are single points on that structure. The electrodes are strained onto the film, by amounts and in cells that can differ between members. An alloy is one ordered arrangement. A stack with an electrode of pure Fe, Co or Ni has collinear spin, and any other has no spin, even if it's magnetic. A barrier is the distance from the Fermi level to the film's band edge, extrapolated to its outermost cations along the straight line of the electrostatic potential at its middle's atoms, whose slope is the field. In a polar (001) fluorite that line is fitted with a tail from each face, which falls to 31% a plane, so its field is the one that the middle would have without the faces' distortions. The values with HSE06's edges are r²SCAN+rVV10's, moved by HSE06's shift of the edge in the film's bulk, so for one bulk their changes are r²SCAN+rVV10's own. These ideal interfaces miss our marks against measured ones, which are rough, oxidised and full of defects. Our 52 barriers with HSE06's edges are a mean of 0.6 eV (28%) off, counting three that we couldn't calculate as wholly wrong, and their changes between electrodes 0.47 eV (94%), with 71% of signs right. In GaN the Fermi level always came out too near the valence band, by up to 1.2 eV. In our own tests, HSE06 in the whole stack differed from its edges alone by a mean of 0.15 eV, and by up to 0.7 (25%). An electrode twice as thick moved two stacks' barriers by up to 0.07 eV (3%), and Quantum ESPRESSO matched VASP's PBEsol barriers to a mean of 0.01 eV (under 1%). Faces of nearly the same energy can have very different barriers, and the search can miss a lower one. Between HfO₂, Hf₀.₅Zr₀.₅O₂ and ZrO₂ on one electrode, beyond the usual shift between those films, 30% of the barriers differed by over 0.25 eV (14% of their mean), and the worst by 2.5 eV, which can reverse the change on switching. So such a difference may come from the face that was found, and not from the film or electrode."]}, {"quantity": "the electron barrier at the top electrode, with the polarisation pointing towards it, in eV", "methods_and_checks": ["Each is a shorted, periodic stack at 0 K, relaxed in r²SCAN+rVV10 in VASP from one domain, with interfaces that the learned potential PET-MAD proposed. The other methods are single points on that structure. The electrodes are strained onto the film, by amounts and in cells that can differ between members. An alloy is one ordered arrangement. A stack with an electrode of pure Fe, Co or Ni has collinear spin, and any other has no spin, even if it's magnetic. A barrier is the distance from the Fermi level to the film's band edge, extrapolated to its outermost cations along the straight line of the electrostatic potential at its middle's atoms, whose slope is the field. In a polar (001) fluorite that line is fitted with a tail from each face, which falls to 31% a plane, so its field is the one that the middle would have without the faces' distortions. These ideal interfaces miss our marks against measured ones, which are rough, oxidised and full of defects. Our 52 barriers with HSE06's edges are a mean of 0.6 eV (28%) off, counting three that we couldn't calculate as wholly wrong, and their changes between electrodes 0.47 eV (94%), with 71% of signs right. In GaN the Fermi level always came out too near the valence band, by up to 1.2 eV. In our own tests, HSE06 in the whole stack differed from its edges alone by a mean of 0.15 eV, and by up to 0.7 (25%). An electrode twice as thick moved two stacks' barriers by up to 0.07 eV (3%), and Quantum ESPRESSO matched VASP's PBEsol barriers to a mean of 0.01 eV (under 1%). Faces of nearly the same energy can have very different barriers, and the search can miss a lower one. Between HfO₂, Hf₀.₅Zr₀.₅O₂ and ZrO₂ on one electrode, beyond the usual shift between those films, 30% of the barriers differed by over 0.25 eV (14% of their mean), and the worst by 2.5 eV, which can reverse the change on switching. So such a difference may come from the face that was found, and not from the film or electrode."]}, {"quantity": "the electron barrier at the top electrode, with the polarisation pointing away from it, with HSE06's band edges, in eV", "methods_and_checks": ["Each is a shorted, periodic stack at 0 K, relaxed in r²SCAN+rVV10 in VASP from one domain, with interfaces that the learned potential PET-MAD proposed. The other methods are single points on that structure. The electrodes are strained onto the film, by amounts and in cells that can differ between members. An alloy is one ordered arrangement. A stack with an electrode of pure Fe, Co or Ni has collinear spin, and any other has no spin, even if it's magnetic. A barrier is the distance from the Fermi level to the film's band edge, extrapolated to its outermost cations along the straight line of the electrostatic potential at its middle's atoms, whose slope is the field. In a polar (001) fluorite that line is fitted with a tail from each face, which falls to 31% a plane, so its field is the one that the middle would have without the faces' distortions. The values with HSE06's edges are r²SCAN+rVV10's, moved by HSE06's shift of the edge in the film's bulk, so for one bulk their changes are r²SCAN+rVV10's own. These ideal interfaces miss our marks against measured ones, which are rough, oxidised and full of defects. Our 52 barriers with HSE06's edges are a mean of 0.6 eV (28%) off, counting three that we couldn't calculate as wholly wrong, and their changes between electrodes 0.47 eV (94%), with 71% of signs right. In GaN the Fermi level always came out too near the valence band, by up to 1.2 eV. In our own tests, HSE06 in the whole stack differed from its edges alone by a mean of 0.15 eV, and by up to 0.7 (25%). An electrode twice as thick moved two stacks' barriers by up to 0.07 eV (3%), and Quantum ESPRESSO matched VASP's PBEsol barriers to a mean of 0.01 eV (under 1%). Faces of nearly the same energy can have very different barriers, and the search can miss a lower one. Between HfO₂, Hf₀.₅Zr₀.₅O₂ and ZrO₂ on one electrode, beyond the usual shift between those films, 30% of the barriers differed by over 0.25 eV (14% of their mean), and the worst by 2.5 eV, which can reverse the change on switching. So such a difference may come from the face that was found, and not from the film or electrode."]}, {"quantity": "the electron barrier at the top electrode, with the polarisation pointing away from it, in eV", "methods_and_checks": ["Each is a shorted, periodic stack at 0 K, relaxed in r²SCAN+rVV10 in VASP from one domain, with interfaces that the learned potential PET-MAD proposed. The other methods are single points on that structure. The electrodes are strained onto the film, by amounts and in cells that can differ between members. An alloy is one ordered arrangement. A stack with an electrode of pure Fe, Co or Ni has collinear spin, and any other has no spin, even if it's magnetic. A barrier is the distance from the Fermi level to the film's band edge, extrapolated to its outermost cations along the straight line of the electrostatic potential at its middle's atoms, whose slope is the field. In a polar (001) fluorite that line is fitted with a tail from each face, which falls to 31% a plane, so its field is the one that the middle would have without the faces' distortions. These ideal interfaces miss our marks against measured ones, which are rough, oxidised and full of defects. Our 52 barriers with HSE06's edges are a mean of 0.6 eV (28%) off, counting three that we couldn't calculate as wholly wrong, and their changes between electrodes 0.47 eV (94%), with 71% of signs right. In GaN the Fermi level always came out too near the valence band, by up to 1.2 eV. In our own tests, HSE06 in the whole stack differed from its edges alone by a mean of 0.15 eV, and by up to 0.7 (25%). An electrode twice as thick moved two stacks' barriers by up to 0.07 eV (3%), and Quantum ESPRESSO matched VASP's PBEsol barriers to a mean of 0.01 eV (under 1%). Faces of nearly the same energy can have very different barriers, and the search can miss a lower one. Between HfO₂, Hf₀.₅Zr₀.₅O₂ and ZrO₂ on one electrode, beyond the usual shift between those films, 30% of the barriers differed by over 0.25 eV (14% of their mean), and the worst by 2.5 eV, which can reverse the change on switching. So such a difference may come from the face that was found, and not from the film or electrode."], "members": [{"member": "BaTiO₃", "note": "Its cell has 16 Å², with an electrode strained by up to 6%. It has doubts on the k-mesh and spin. ", "r²SCAN+rVV10": -0.11, "PBEsol": -0.12, "RPBE": -0.11}, {"member": "KNbO₃", "note": "Its cell has 16 Å², with an electrode strained by up to 6%. It has doubts on the k-mesh and spin. ", "RPBE": 0.08, "TASK": 0.22}, {"member": "PbTiO₃", "note": "Its cell has 15 Å², with an electrode strained by up to 8%. It has doubts on the k-mesh and spin. ", "PBEsol": 0.29, "LDA": 0.27, "RPBE": 0.31, "TASK": 0.42}]}, {"quantity": "the upward polarisation in the film's middle, as a share of the bulk's at the same strain, after relaxing from the upward state", "methods_and_checks": ["Each is a shorted, periodic stack at 0 K, relaxed in r²SCAN+rVV10 in VASP from one domain, with interfaces that the learned potential PET-MAD proposed. The other methods are single points on that structure. The electrodes are strained onto the film, by amounts and in cells that can differ between members. An alloy is one ordered arrangement. A stack with an electrode of pure Fe, Co or Ni has collinear spin, and any other has no spin, even if it's magnetic. The barriers' changes on switching also miss our mark. Eight are a mean of 0.7 eV (130%) from measured ones, which is worse than guessing no change. SrRuO₃'s screening length on BaTiO₃ is 2.1 and 3.4 times two measured ones. An electrode twice as thick moved two stacks' changes by 0.05 eV (14 and 10%). Faces of nearly the same energy can have very different barriers, and the search can miss a lower one. Between HfO₂, Hf₀.₅Zr₀.₅O₂ and ZrO₂ on one electrode, beyond the usual shift between those films, 30% of the barriers differed by over 0.25 eV (14% of their mean), and the worst by 2.5 eV, which can reverse the change on switching. So such a difference may come from the face that was found, and not from the film or electrode."], "members": [{"member": "BaTiO₃", "note": "Its cell has 16 Å², with an electrode strained by up to 6%. It has doubts on the k-mesh and spin. ", "r²SCAN+rVV10": 0.64}, {"member": "KNbO₃", "note": "Its cell has 16 Å², with an electrode strained by up to 6%. It has doubts on the k-mesh and spin. ", "r²SCAN+rVV10": 0.71}, {"member": "PbTiO₃", "note": "Its cell has 15 Å², with an electrode strained by up to 8%. It has doubts on the k-mesh and spin. ", "r²SCAN+rVV10": 0.98}]}, {"quantity": "the downward polarisation in the film's middle, as a share of the bulk's at the same strain, after relaxing from the downward state", "methods_and_checks": ["Each is a shorted, periodic stack at 0 K, relaxed in r²SCAN+rVV10 in VASP from one domain, with interfaces that the learned potential PET-MAD proposed. The other methods are single points on that structure. The electrodes are strained onto the film, by amounts and in cells that can differ between members. An alloy is one ordered arrangement. A stack with an electrode of pure Fe, Co or Ni has collinear spin, and any other has no spin, even if it's magnetic. The barriers' changes on switching also miss our mark. Eight are a mean of 0.7 eV (130%) from measured ones, which is worse than guessing no change. SrRuO₃'s screening length on BaTiO₃ is 2.1 and 3.4 times two measured ones. An electrode twice as thick moved two stacks' changes by 0.05 eV (14 and 10%). Faces of nearly the same energy can have very different barriers, and the search can miss a lower one. Between HfO₂, Hf₀.₅Zr₀.₅O₂ and ZrO₂ on one electrode, beyond the usual shift between those films, 30% of the barriers differed by over 0.25 eV (14% of their mean), and the worst by 2.5 eV, which can reverse the change on switching. So such a difference may come from the face that was found, and not from the film or electrode."], "members": [{"member": "BaTiO₃", "note": "Its cell has 16 Å², with an electrode strained by up to 6%. It has doubts on the k-mesh and spin. ", "r²SCAN+rVV10": 0.97}, {"member": "KNbO₃", "note": "Its cell has 16 Å², with an electrode strained by up to 6%. It has doubts on the k-mesh and spin. ", "r²SCAN+rVV10": 0.85}, {"member": "PbTiO₃", "note": "Its cell has 15 Å², with an electrode strained by up to 8%. It has doubts on the k-mesh and spin. ", "r²SCAN+rVV10": 0.9}]}, {"quantity": "the top electrode's electron barrier with the polarisation pointing away from it, less that with it pointing towards it, in eV", "methods_and_checks": ["Each is a shorted, periodic stack at 0 K, relaxed in r²SCAN+rVV10 in VASP from one domain, with interfaces that the learned potential PET-MAD proposed. The other methods are single points on that structure. The electrodes are strained onto the film, by amounts and in cells that can differ between members. An alloy is one ordered arrangement. A stack with an electrode of pure Fe, Co or Ni has collinear spin, and any other has no spin, even if it's magnetic. A barrier is the distance from the Fermi level to the film's band edge, extrapolated to its outermost cations along the straight line of the electrostatic potential at its middle's atoms, whose slope is the field. In a polar (001) fluorite that line is fitted with a tail from each face, which falls to 31% a plane, so its field is the one that the middle would have without the faces' distortions. A cubic electrode on a perovskite starts from one registry in both polarities, and otherwise each polarity has its own lowest interfaces. A change in their bonding can outweigh the imperfect screening, and reverse the sign. The barriers' changes on switching also miss our mark. Eight are a mean of 0.7 eV (130%) from measured ones, which is worse than guessing no change. SrRuO₃'s screening length on BaTiO₃ is 2.1 and 3.4 times two measured ones. An electrode twice as thick moved two stacks' changes by 0.05 eV (14 and 10%). Faces of nearly the same energy can have very different barriers, and the search can miss a lower one. Between HfO₂, Hf₀.₅Zr₀.₅O₂ and ZrO₂ on one electrode, beyond the usual shift between those films, 30% of the barriers differed by over 0.25 eV (14% of their mean), and the worst by 2.5 eV, which can reverse the change on switching. So such a difference may come from the face that was found, and not from the film or electrode."]}, {"quantity": "the top electrode's effective screening length, in Å", "methods_and_checks": ["Each is a shorted, periodic stack at 0 K, relaxed in r²SCAN+rVV10 in VASP from one domain, with interfaces that the learned potential PET-MAD proposed. The other methods are single points on that structure. The electrodes are strained onto the film, by amounts and in cells that can differ between members. An alloy is one ordered arrangement. A stack with an electrode of pure Fe, Co or Ni has collinear spin, and any other has no spin, even if it's magnetic. A barrier is the distance from the Fermi level to the film's band edge, extrapolated to its outermost cations along the straight line of the electrostatic potential at its middle's atoms, whose slope is the field. In a polar (001) fluorite that line is fitted with a tail from each face, which falls to 31% a plane, so its field is the one that the middle would have without the faces' distortions. The effective screening length is ε₀ times the barrier's change on switching, over the displacement field's. A cubic electrode on a perovskite starts from one registry in both polarities, and otherwise each polarity has its own lowest interfaces. A change in their bonding can outweigh the imperfect screening, and reverse the sign. The barriers' changes on switching also miss our mark. Eight are a mean of 0.7 eV (130%) from measured ones, which is worse than guessing no change. SrRuO₃'s screening length on BaTiO₃ is 2.1 and 3.4 times two measured ones. An electrode twice as thick moved two stacks' changes by 0.05 eV (14 and 10%). Faces of nearly the same energy can have very different barriers, and the search can miss a lower one. Between HfO₂, Hf₀.₅Zr₀.₅O₂ and ZrO₂ on one electrode, beyond the usual shift between those films, 30% of the barriers differed by over 0.25 eV (14% of their mean), and the worst by 2.5 eV, which can reverse the change on switching. So such a difference may come from the face that was found, and not from the film or electrode."]}, {"quantity": "the built-in voltage, as the top's electron barrier less the bottom's at no displacement field, in V", "methods_and_checks": ["Each is a shorted, periodic stack at 0 K, relaxed in r²SCAN+rVV10 in VASP from one domain, with interfaces that the learned potential PET-MAD proposed. The other methods are single points on that structure. The electrodes are strained onto the film, by amounts and in cells that can differ between members. An alloy is one ordered arrangement. A stack with an electrode of pure Fe, Co or Ni has collinear spin, and any other has no spin, even if it's magnetic. A barrier is the distance from the Fermi level to the film's band edge, extrapolated to its outermost cations along the straight line of the electrostatic potential at its middle's atoms, whose slope is the field. In a polar (001) fluorite that line is fitted with a tail from each face, which falls to 31% a plane, so its field is the one that the middle would have without the faces' distortions. The four built-in voltages that we checked against measurements were a mean of 1.3 V (about 190%) off, and two had the wrong sign. Faces of nearly the same energy can have very different barriers, and the search can miss a lower one. Between HfO₂, Hf₀.₅Zr₀.₅O₂ and ZrO₂ on one electrode, beyond the usual shift between those films, 30% of the barriers differed by over 0.25 eV (14% of their mean), and the worst by 2.5 eV, which can reverse the change on switching. So such a difference may come from the face that was found, and not from the film or electrode."]}, {"quantity": "the energy polarised upwards less downwards, in J/m²", "methods_and_checks": ["Each is a shorted, periodic stack at 0 K, relaxed in r²SCAN+rVV10 in VASP from one domain, with interfaces that the learned potential PET-MAD proposed. The other methods are single points on that structure. The electrodes are strained onto the film, by amounts and in cells that can differ between members. An alloy is one ordered arrangement. A stack with an electrode of pure Fe, Co or Ni has collinear spin, and any other has no spin, even if it's magnetic. These energies have no measured values to be checked against. Faces of nearly the same energy can have very different barriers, and the search can miss a lower one. Between HfO₂, Hf₀.₅Zr₀.₅O₂ and ZrO₂ on one electrode, beyond the usual shift between those films, 30% of the barriers differed by over 0.25 eV (14% of their mean), and the worst by 2.5 eV, which can reverse the change on switching. So such a difference may come from the face that was found, and not from the film or electrode."]}]}